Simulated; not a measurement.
{"material": "amorphous SiO₂/largely crystalline HfO₂ with an oxide layer of 75% Ba and 25% Lu", "family": "dipole layers between amorphous silica and largely crystalline hafnia", "design": {"dopant": "Ba", "codopant": "Lu", "share": 25}, "added_cations_1e14_per_cm2": {"Ba": 5.44, "Lu": 1.81}, "method": "Learned potentials made this structure. NEP89 quenched the two films, and PET-MAD relaxed them, and then, with every mass set to 25 u, melted the middle of the stack at 5000 K, held it at 3200 K for 4.5 ps, cooled it to 1400 K in 9 ps and then to 100 K, and relaxed it. r²SCAN at 500 eV (PAW, Γ point, dipole correction) then relaxed it for up to 12 steps, towards 0.12 eV/Å. Atoms tagged 0 stayed where the potentials put them, and those tagged 2 moved as one body. The undoped stacks' and crystalline oxides' values were calculated beforehand in the DFT code, with the same PAW files. A threshold shift is the vacuum step of a blank, which is the same stack with a layer of HfO₂, less this stack's.", "check_against_measurements": "This method missed its check: for six elements, differences between mean shifts were 0.32 V off, where 0.25 was allowed and predicting no change gives 0.44. That supports a large change's direction, and not its size. The other quantities are unchecked. No measured shift was compared for Ba. No measured shift was compared for Lu.", "limits": "There is no silicon channel, gate metal or fixed charge, and the layer was put at the interface by hand. The potentials have no explicit long-range electrostatics. PET-MAD's energies favour large dipoles more than r²SCAN's do, so it probably exaggerates differences between layers. The slab's free faces can set its gap. The melt's height is fixed by an assumed volume for each oxide, which the added thickness mostly repeats.", "note": "This is one small glass. Its step scatters from glass to glass by 0.6 to 1.2 V, depending on the layer, so only the mean of many is a prediction. A state's shares are as the DFT code divides it among the atoms, and another division would give other shares.", "zero_of_the_shifts": "The blank only adds HfO₂ to HfO₂, which should shift nothing, yet its vacuum step lies 0.26 ± 0.05 V from that of the stack with no layer, for an unknown cause. So the zero of these shifts is unsure by about that much, and those from the blank were mostly more negative than the measured ones.", "threshold_shift_of_all_cells_V": {"mean": -1.091, "standard_error": 0.083, "cells": 128, "mean_from_the_stack_with_no_layer": -0.827}, "r2SCAN": {"vacuum_step_hafnia_less_silica_eV": -0.155, "slab_gap_eV": 3.582, "highest_filled_state_shares": {"O": 0.95, "Si": 0.0, "Hf": 0.05, "Ba": 0.0, "Lu": 0.0}, "lowest_empty_state_shares": {"O": 0.5, "Si": 0.03, "Hf": 0.08, "Ba": 0.3, "Lu": 0.09}, "threshold_shift_V": -0.579, "largest_force_left_eV_per_angstrom": 1.055, "dopants": {"Ba": {"effective_coordination_number": 5.4, "oxygen_bond_angstrom": 2.673, "share_of_its_oxygens_on_Si": 0.63, "share_of_its_oxygens_on_Hf": 0.4}, "Lu": {"effective_coordination_number": 5.04, "oxygen_bond_angstrom": 2.228, "share_of_its_oxygens_on_Si": 0.55, "share_of_its_oxygens_on_Hf": 0.45}}, "Si_O_Si_bridges": 42, "oxygens_on_one_Si": 12, "O_O_bonds": 0}, "structure_from_the_learned_potentials": {"cell_angstrom": [10.5, 10.5, 30.0], "elements": "O O Si O O O O O O O Si O O O Si Si O O Si Si O O Si Si O O Si O Si Si O Si Si Si Si Si O Si Si O Si O Si O O O O O Si O O O O O O Si O O O O O O O Si O O Si O O O O O O Hf Hf Hf O O O Hf O O O O O Hf O O O Hf Hf Hf O O O Hf O O O O O Hf O O O O O O O Hf O O O O Hf O Hf O O Hf Hf O O O Hf O O O O O Hf O Hf Hf Hf Hf O Hf O O O Hf O Hf Ba Ba O O O O Lu Ba O Ba O O Ba Lu O O Ba", "tags": "10100010110100101111011010000011100011111111101011110000100000100001011122112221211122111112122221211212212122121111121221112222222111121112222111111111111111111", "positions_angstrom": [[8.642, 8.834, 10.408], [10.096, 2.97, 6.372], [3.41, 0.44, 14.172], [10.276, 7.886, 8.495], [8.275, 9.634, 7.851], [0.673, 5.413, 7.613], [8.492, 5.362, 10.464], [6.567, 9.819, 5.706], [1.117, 6.237, 10.03], [9.847, 3.446, 14.707], [7.968, 6.648, 6.72], [6.535, 7.466, 13.407], [10.433, 0.871, 7.916], [6.603, 4.826, 8.713], [7.997, 7.321, 14.15], [10.237, 1.318, 6.361], [10.272, 1.347, 18.656], [6.198, 1.752, 11.823], [6.065, 0.204, 12.335], [1.591, 4.949, 10.948], [8.426, 7.992, 5.865], [4.741, 5.704, 14.186], [8.419, 4.13, 14.685], [3.906, 7.888, 8.271], [2.061, 5.505, 12.34], [9.047, 0.356, 5.737], [1.273, 0.52, 8.747], [5.052, 3.951, 6.891], [8.095, 9.594, 6.239], [8.754, 8.41, 8.803], [6.296, 4.304, 11.299], [5.124, 8.056, 11.02], [3.034, 2.601, 9.862], [2.573, 0.771, 6.207], [4.541, 2.48, 7.342], [5.128, 10.182, 6.372], [2.473, 9.896, 13.299], [7.159, 3.055, 11.97], [8.825, 9.324, 12.025], [4.264, 7.602, 12.327], [6.864, 5.43, 10.223], [8.998, 7.971, 12.966], [4.96, 7.233, 13.812], [2.814, 4.201, 10.174], [3.142, 1.848, 11.259], [2.347, 10.496, 7.643], [7.421, 3.404, 13.518], [4.578, 6.407, 8.122], [9.357, 3.97, 10.328], [0.289, 3.972, 11.084], [6.183, 6.881, 10.562], [8.496, 2.818, 11.081], [7.896, 7.128, 8.29], [5.435, 1.147, 7.054], [3.135, 2.264, 6.546], [9.962, 4.317, 7.334], [7.573, 10.193, 12.666], [4.354, 2.448, 8.948], [2.32, 7.533, 8.032], [6.473, 6.124, 6.363], [8.878, 5.3, 6.61], [1.109, 0.936, 5.526], [4.019, 8.259, 9.84], [0.96, 6.769, 8.507], [9.624, 3.639, 8.781], [4.681, 8.892, 7.257], [5.628, 5.337, 7.514], [1.713, 2.076, 9.112], [3.78, 10.468, 5.448], [10.164, 10.163, 12.257], [4.491, 8.149, 15.044], [1.292, 10.221, 10.126], [5.816, 5.582, 22.542], [7.071, 2.08, 24.123], [8.096, 3.802, 18.084], [6.17, 2.199, 20.199], [8.539, 5.584, 22.728], [5.817, 2.081, 22.541], [5.779, 0.331, 24.498], [3.358, 7.468, 19.207], [5.777, 7.337, 24.497], [1.843, 0.292, 20.812], [3.439, 0.214, 15.764], [8.412, 5.741, 14.306], [0.524, 3.833, 24.49], [9.656, 7.332, 23.016], [1.856, 7.379, 20.554], [9.791, 7.383, 20.91], [10.309, 6.305, 18.704], [3.35, 0.35, 19.437], [8.646, 0.234, 19.225], [7.073, 9.079, 24.123], [7.576, 5.794, 18.519], [3.292, 2.083, 22.737], [5.82, 9.077, 22.54], [9.654, 3.832, 23.015], [0.525, 0.332, 24.49], [7.11, 0.368, 20.578], [8.541, 9.081, 22.729], [4.552, 5.832, 18.952], [7.598, 1.828, 18.494], [4.403, 7.335, 23.028], [7.425, 3.809, 20.382], [8.221, 7.33, 24.546], [2.966, 3.832, 24.55], [4.591, 7.503, 20.909], [5.778, 3.835, 24.498], [2.324, 2.203, 19.248], [8.218, 3.832, 24.542], [1.816, 9.081, 24.123], [4.708, 3.77, 20.814], [0.524, 7.332, 24.49], [2.141, 9.291, 18.767], [5.85, 3.858, 18.48], [6.123, 5.4, 20.242], [2.584, 6.891, 17.388], [0.637, 1.971, 20.336], [0.567, 5.576, 22.534], [9.901, 9.078, 18.858], [1.817, 5.58, 24.122], [7.073, 5.582, 24.123], [2.087, 4.901, 19.405], [4.604, 0.196, 20.938], [10.287, 3.81, 20.803], [9.654, 0.333, 23.017], [3.289, 9.085, 22.737], [2.965, 0.333, 24.552], [3.29, 5.584, 22.736], [0.564, 2.08, 22.535], [8.22, 0.331, 24.545], [4.405, 0.333, 23.028], [9.813, 0.303, 20.911], [8.624, 7.429, 19.175], [0.753, 9.106, 20.385], [5.998, 9.043, 20.413], [4.406, 3.835, 23.026], [10.004, 3.901, 17.601], [3.784, 3.678, 18.777], [7.113, 7.268, 20.545], [0.566, 9.078, 22.535], [8.537, 2.082, 22.729], [1.818, 2.082, 24.122], [2.964, 7.332, 24.55], [0.597, 5.676, 20.462], [1.878, 8.783, 16.146], [3.966, 3.781, 12.965], [2.544, 1.802, 13.868], [7.586, 3.992, 16.111], [2.877, 3.9, 17.002], [5.012, 0.347, 13.598], [1.422, 0.862, 12.058], [1.526, 8.02, 11.887], [4.656, 9.1, 18.806], [6.013, 9.79, 16.354], [7.915, 8.067, 15.558], [7.394, 9.089, 18.702], [5.572, 5.768, 16.558], [1.238, 5.22, 17.478], [4.719, 1.704, 18.78], [5.612, 9.592, 11.239], [0.903, 2.161, 16.235]]}, "structure_after_r2SCAN": {"cell_angstrom": [10.5, 10.5, 30.0], "elements": "O O Si O O O O O O O Si O O O Si Si O O Si Si O O Si Si O O Si O Si Si O Si Si Si Si Si O Si Si O Si O Si O O O O O Si O O O O O O Si O O O O O O O Si O O Si O O O O O O Hf Hf Hf O O O Hf O O O O O Hf O O O Hf Hf Hf O O O Hf O O O O O Hf O O O O O O O Hf O O O O Hf O Hf O O Hf Hf O O O Hf O O O O O Hf O Hf Hf Hf Hf O Hf O O O Hf O Hf Ba Ba O O O O Lu Ba O Ba O O Ba Lu O O Ba", "tags": "10100010110100101111011010000011100011111111101011110000100000100001011122112221211122111112122221211212212122121111121221112222222111121112222111111111111111111", "positions_angstrom": [[8.664, 8.824, 10.38], [10.096, 2.97, 6.372], [3.678, 0.355, 14.116], [10.276, 7.886, 8.495], [8.275, 9.634, 7.851], [0.673, 5.413, 7.613], [8.547, 5.307, 10.482], [6.567, 9.819, 5.706], [1.123, 6.283, 10.04], [10.353, 2.635, 13.684], [7.968, 6.648, 6.72], [6.869, 6.54, 13.311], [10.433, 0.871, 7.916], [6.603, 4.826, 8.713], [8.45, 6.723, 13.824], [10.237, 1.318, 6.361], [11.394, 0.918, 18.354], [6.439, 1.493, 11.61], [6.25, 0.0, 12.214], [1.659, 5.004, 10.927], [8.426, 7.992, 5.865], [4.549, 5.715, 14.341], [9.083, 3.568, 14.148], [3.906, 7.888, 8.271], [2.171, 5.538, 12.308], [9.047, 0.356, 5.737], [1.273, 0.52, 8.747], [5.052, 3.951, 6.891], [8.095, 9.594, 6.239], [8.754, 8.41, 8.803], [6.408, 4.099, 11.236], [5.244, 7.944, 10.962], [2.988, 2.64, 9.822], [2.573, 0.771, 6.207], [4.541, 2.48, 7.342], [5.128, 10.182, 6.372], [2.51, 9.922, 13.418], [7.308, 2.827, 11.814], [8.965, 9.135, 11.994], [4.579, 7.52, 12.368], [6.933, 5.31, 10.226], [9.198, 7.66, 12.685], [5.338, 7.017, 13.79], [2.834, 4.261, 10.079], [2.971, 1.968, 11.264], [2.347, 10.496, 7.643], [7.662, 3.073, 13.358], [4.578, 6.407, 8.122], [9.457, 3.952, 10.324], [0.379, 4.0, 11.066], [6.256, 6.751, 10.528], [8.661, 2.704, 10.956], [7.896, 7.128, 8.29], [5.435, 1.147, 7.054], [3.135, 2.264, 6.546], [9.962, 4.317, 7.334], [7.667, 9.885, 12.716], [4.354, 2.448, 8.948], [2.32, 7.533, 8.032], [6.473, 6.124, 6.363], [8.878, 5.3, 6.61], [1.109, 0.936, 5.526], [4.057, 8.178, 9.865], [0.96, 6.769, 8.507], [9.624, 3.639, 8.781], [4.681, 8.892, 7.257], [5.628, 5.337, 7.514], [1.727, 2.098, 9.003], [3.78, 10.468, 5.448], [10.258, 10.013, 12.308], [5.342, 8.172, 14.896], [1.273, 10.284, 10.143], [7.007, 5.081, 22.158], [8.262, 1.579, 23.74], [9.17, 3.342, 17.714], [7.324, 1.689, 19.822], [9.73, 5.083, 22.345], [7.008, 1.579, 22.158], [6.97, -0.17, 24.115], [4.532, 6.975, 18.847], [6.968, 6.836, 24.114], [3.013, -0.212, 20.456], [3.822, 0.06, 15.687], [9.117, 5.2, 13.785], [1.715, 3.331, 24.106], [10.847, 6.831, 22.633], [3.034, 6.866, 20.19], [10.972, 6.897, 20.512], [11.486, 5.809, 18.305], [4.492, -0.133, 19.074], [9.792, -0.26, 18.879], [8.264, 8.578, 23.74], [8.711, 5.313, 18.144], [4.483, 1.582, 22.354], [7.011, 8.576, 22.156], [10.845, 3.331, 22.632], [1.716, -0.17, 24.107], [8.293, -0.114, 20.227], [9.732, 8.58, 22.346], [5.731, 5.333, 18.564], [8.766, 1.307, 18.073], [5.594, 6.834, 22.644], [8.59, 3.301, 19.949], [9.412, 6.829, 24.163], [4.157, 3.331, 24.166], [5.797, 6.989, 20.521], [6.969, 3.333, 24.115], [3.505, 1.732, 18.944], [9.41, 3.331, 24.158], [3.007, 8.58, 23.74], [5.906, 3.262, 20.421], [1.715, 6.831, 24.107], [3.304, 8.783, 18.452], [7.011, 3.346, 18.056], [7.283, 4.929, 19.862], [3.718, 6.424, 17.079], [1.818, 1.483, 20.009], [1.758, 5.075, 22.15], [11.078, 8.596, 18.432], [3.008, 5.079, 23.738], [8.264, 5.081, 23.74], [3.258, 4.384, 19.018], [5.79, -0.275, 20.546], [11.462, 3.317, 20.418], [10.846, -0.168, 22.634], [4.48, 8.584, 22.354], [4.156, -0.168, 24.169], [4.481, 5.083, 22.352], [1.755, 1.579, 22.152], [9.412, -0.17, 24.161], [5.596, -0.168, 22.645], [10.996, -0.218, 20.532], [9.786, 6.926, 18.794], [1.919, 8.597, 20.022], [7.174, 8.547, 20.043], [5.597, 3.333, 22.643], [11.079, 3.494, 17.095], [4.948, 3.165, 18.4], [8.306, 6.775, 20.181], [1.757, 8.576, 22.152], [9.728, 1.58, 22.346], [3.009, 1.58, 23.738], [4.155, 6.831, 24.167], [1.774, 5.182, 20.066], [2.7, 8.307, 15.984], [4.102, 3.821, 12.873], [2.956, 1.796, 13.864], [8.664, 3.419, 15.72], [4.136, 3.444, 16.619], [5.166, 0.2, 13.391], [1.306, 1.05, 12.294], [1.718, 8.148, 11.82], [5.816, 8.621, 18.443], [6.912, 9.606, 16.163], [8.422, 7.381, 15.258], [8.554, 8.606, 18.354], [6.542, 5.216, 16.124], [2.47, 4.71, 17.063], [5.896, 1.176, 18.369], [5.814, 9.449, 11.065], [1.401, 1.57, 15.944]]}, "run_times": ["melt and quench of 2 cells with the learned potential PET-MAD, 64 runs (161 atoms): 1,954 to 5,116 s each on 4 vCPUs (AMD EPYC, Intel Xeon).", "r²SCAN relaxation, 128 runs (161 atoms): 110 to 1,022 s each on 16 vCPUs (AMD EPYC, Intel Xeon).", "HSE06 single point, 4 runs (161 atoms): 421 to 685 s each on 16 vCPUs (AMD EPYC, Intel Xeon)."]}